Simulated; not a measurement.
{"material": "amorphous Al₀.₆La₀.₄O₁.₅ on monolayer MoS₂", "family": "amorphous insulators on monolayer channels", "design": {"channel": "MoS2", "host": "Al", "guest": "La", "share": 0.4, "nitrogen": 0}, "what": "band alignment of amorphous Al₀.₆La₀.₄O₁.₅ and monolayer MoS₂, as the mean of 16 stacks", "method": "A stack is periodic, with one perfect trigonal prismatic sheet of 12 formula units between the two faces of a film of the insulator. The film was melted and quenched alone by the learned potential PET-MAD, with every mass set to 25 u, and four hydrogens on each face, which extra anions balance (two H₂O in an oxide). Restraints kept it within 21 Å, the anions apart, and each hydrogen on an anion near its face. That potential, with D3's dispersion, laid the sheet on the film and set the stack's height. Then r²SCAN+rVV10 relaxed its atoms for up to about eight steps at Γ, and r²SCAN at one other k-point lined up the sheet and the film's middle by the potentials at their atoms. The insulator's edges are medians over 6 cells of the glass alone, which PET-MAD quenched and r²SCAN relaxed. They are from PBE0 with 1/ε∞ of exact exchange, in one snapshot of PET-MAD's zero-point and 300 K vibrations. The sheet is cut from the 2H crystal, as r²SCAN+rVV10 relaxes that. Its edges are the free sheet's in HSE06, each moved as spin–orbit coupling moves r²SCAN's. The code is our DFT code, but for the crystal, the spin–orbit shifts and the glass's ε∞, which are VASP's. The optical permittivity is from r²SCAN in VASP.", "check_against_measurements": {"summary": "This method failed its check, against 20 barriers for holes by photoemission on MoS₂ and WS₂ of one or more layers. A change of insulator was 1.31 eV off (root mean square), where 0.5 was allowed and predicting no change gives 1.28. The values were 1.0 eV off, and the worst, one each of TiO₂ and ZnO, 2.5 eV. Three changes of channel on silica were 0.95 eV off, against 0.57. Six conduction edges by internal photoemission were from 0.4 eV too low to 1.4 eV too high. These figures are from before hydrogen was tethered to the anions in the melt. The channel's gap, which the barrier for electrons subtracts, is unchecked, as are the density, the permittivity and the bonds.", "properties": {}}, "caveats": ["The barriers rest on the dipoles of the film's faces, which the potential and the assumed amount of hydrogen set, and the standard errors leave that out. The potential feels no long-range field, and nothing keeps a film unpolarised. So a stack's barriers are for the film's middle, between faces whose own can differ by 2 eV. An insulator that is grown on a sheet may meet it quite differently, and its screening of the sheet's gap isn't included.", "A stack has a gap if r²SCAN gives it over 0.3 eV at its one k-point. The others are averaged in, and the mean is unsound if they are the majority.", "By our own rule, a cell is partly crystallised if its cations' strongest Bragg peak is over half a perfect crystal's. Glassy ones have 0.15 to 0.4 of it, and some lie between.", "The hybrid's gaps of these glasses can miss those of real films by about 2 eV either way. Silica's is 9.9 eV against a measured 8.9 (Afanas'ev and Stesmans, 2000).", "The quick quench leaves defects in some films, such as molecules of water, or silicon with under four anions."], "against_photoemission": "This very pair wasn't compared. In the check's Al₂O₃ on monolayer MoS₂, the insulator's conduction edge over the channel's valence edge is 0.31 eV above one group's measured value, and the barrier for holes is 0.61 eV below one group's measured value. In the check's Al₂O₃ on multilayer MoS₂, the barrier for holes is within 0.1 eV of the median of 2 series of measurements (whose values span 0.0 eV). In the check's Al₀.₇₁Hf₀.₂₉O₁.₆₅ on multilayer MoS₂, the barrier for holes is 0.25 eV below one group's measured value. This design may miss by another amount.", "percent_of_stacks_with_a_gap": 100.0, "channel_gap_ev": 2.088, "values": {"electron_barrier_ev": 3.231, "hole_barrier_ev": 1.006, "insulator_gap_ev": 6.325, "density_g_cm3": 4.469, "optical_permittivity": 3.275}, "standard_errors_of_sampling": {"electron_barrier_ev": 0.095, "hole_barrier_ev": 0.086, "insulator_gap_ev": 0.078, "density_g_cm3": 0.034, "optical_permittivity": 0.022}, "standard_deviation_between_stacks_ev": 0.293, "with_the_glass_edges_from": {"r2scan": {"electron_barrier_ev": 2.497, "hole_barrier_ev": -0.323}, "hse06": {"electron_barrier_ev": 2.794, "hole_barrier_ev": 0.418}, "dielectric_dependent_pbe0_at_rest": {"electron_barrier_ev": 3.312, "hole_barrier_ev": 1.161}}, "partly_crystallised_but_counted_with_the_rest": {"stacks": "0 of 16", "cells_of_the_glass": "0 of 6"}, "estimate_for_four_sheets": {"how": "No such stack was calculated. Four free sheets' edges are placed by the potentials at their outermost sheet's atoms, in the monolayer's line-up. They are from a 6×6 k-mesh, which can widen the gap by about 0.1 eV.", "electron_barrier_ev": 3.239, "hole_barrier_ev": 1.546, "channel_gap_ev": 1.541}, "definitions": "The barrier for holes is the channel's valence edge less the insulator's, and that for electrons is the insulator's conduction edge less the channel's. By our own rule, the glass's valence edge passes over one filled level for every 20 anions, which in oxides usually puts it 0.2 to 0.7 eV under the highest, and with nitrogen can put it further. Its conduction edge passes over up to as many empty levels that are spread over fewer than ten atoms.", "run_times": ["r²SCAN and HSE06 on the channel in our DFT code, 2 runs (3 to 12 atoms): 8 to 30 s each on 16 vCPUs (AMD EPYC, Intel Xeon).", "melt, quench and vibrations of the glass with PET-MAD, 6 runs (105 atoms): 1,071 to 1,302 s each on 4 vCPUs (Intel Xeon).", "r²SCAN relaxation of the glass in our DFT code, 6 runs (105 atoms): 210 to 512 s each on 16 vCPUs (AMD EPYC, Intel Xeon).", "levels of the glass in our DFT code, once with HSE06 and twice with dielectric-dependent PBE0, 6 runs (105 atoms): 208 to 375 s each on 16 vCPUs (AMD EPYC).", "melt and quench of the film with PET-MAD, 16 runs (132 atoms): 715 to 2,757 s each on 4 vCPUs (AMD EPYC, Intel Xeon).", "relaxation of the sheet on the film with PET-MAD and D3, 16 runs (168 atoms): 293 to 1,116 s each on 4 vCPUs (AMD EPYC, Intel Xeon).", "r²SCAN+rVV10 relaxation of the stack in our DFT code, 16 runs (168 atoms): 71 to 252 s each on 16 vCPUs (AMD EPYC, Intel Xeon)."]}